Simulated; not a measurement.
{"formula": "BaYAgSe2S", "space_group": "Cmcm", "property": "surface energy and band edges", "of": {"face": "(0 0 1)", "termination": "half a plane of BaAgS, with Se at 2.10 Å beneath it as cut"}, "method": {"name": "r²SCAN+rVV10 on a slab, with HSE06 for the band edges that are marked so", "program": "dft", "known_error": "In our tests on ten faces, ionisation energies were on average 0.4 eV off in HSE06 and 0.8 in r²SCAN, and up to 1.1 and 1.7 too low (MgO), and seven faces' affinities 0.3 and 0.4 eV off on average, and up to 0.9 and 1.2; the surface energy is untested."}, "notes": ["The band edges are the crystal's own, and leave out the face's states in the gap.", "The cut leaves half of one plane on each side, and a face that ends in a whole plane can have very different values.", "The cut breaks 10.2 Ba–Se (3.41 to 3.43 Å), 3.4 Ag–Se (2.60 Å) and 3.4 Y–S (2.80 Å) bonds per nm², besides 6.8 Ag–Y (3.38 Å) contacts, for the two new faces together.", "The slab is bare and stoichiometric. A learned potential (PET-OMat) chose its cut and starting positions, from which r²SCAN+rVV10 relaxed it, with its middle held. A reconstruction may have been missed.", "The remaining notes are on the crystal's structure and ground state.", "r²SCAN+rVV10 puts Cu's and Ag's filled d levels too high, so such a compound's gap is typically 0.6 to 1.1 eV too narrow, and can close."], "structure": {"cell": {"a": 4.218, "b": 13.945, "c": 10.44}, "sites": [["Ag", "4c", 0, 0.4714, 0.25], ["Ba", "4c", 0, 0.7413, 0.25], ["Y", "4a", 0, 0, 0], ["Se", "8f", 0, 0.361, 0.0488], ["S", "4c", 0, 0.0733, 0.25]], "relaxed_in": "r²SCAN+rVV10", "starting_structure": "a calculated one from the Open Quantum Materials Database", "slab": {"atoms": 48, "thickness_A": 20.9, "surface_cell": {"a": 4.22, "b": 13.94, "gamma": 90.0}}}, "values": {"surface_energy_J_per_m2": 0.8, "ionisation_energy_eV": 4.47, "electron_affinity_eV": 2.82, "ionisation_energy_hse06_eV": 4.77, "electron_affinity_hse06_eV": 2.62, "gap_at_face_eV": 1.51, "filled_surface_states_above_valence_top_eV": 0.15, "tensile_surface_stress_averaged_over_directions_N_per_m": 0.0, "outer_atoms_move_out_from_slab_middle_A": {"Ba": -0.43, "S": 0.05, "Ag": -0.13}}, "ground_state": {"method": "r²SCAN+rVV10", "program": "dft", "energy_above_hull_meV_per_atom": 0, "magnetic_order": "none"}, "run_times": {"this_property": ["The learned potential PET-OMat, first guess at the structure, which DFT may not use (12 atoms): 8 s on 4 vCPUs (Intel Xeon).", "The learned potential PET-OMat, screening and relaxations of candidate slabs, 3 runs (at most 128 atoms): from 42 s (1 face) to 7.0 min (14 faces) on 16 vCPUs, summing to 9.0 min.", "r²SCAN+rVV10 relaxation in a fixed cell, 6 runs (cell with vacuum): from 22 s (24 atoms, 8 k-points, 4 steps) to 65 s (72 atoms, 4 k-points, 5 steps) on 16 vCPUs (AMD EPYC), summing to 4.0 min.", "r²SCAN+rVV10 single point, 6 runs (cell with vacuum): from 21 s (48 atoms, 4 k-points) to 57 s (72 atoms, 6 k-points) on 16 vCPUs (AMD EPYC), summing to 3.6 min.", "r²SCAN+rVV10 single point, 6 runs: from 12 s (12 atoms, 48 k-points) to 47 s (24 atoms, 10 k-points, cell with vacuum) on 4 vCPUs (AMD EPYC), summing to 2.7 min.", "r²SCAN+rVV10 single point with band energies, 3 runs (cell with vacuum): from 1.9 min (48 atoms, 10 k-points, bands at 21 k-points) to 2.1 min (72 atoms, 6 k-points, bands at 12 k-points) on 16 vCPUs (AMD EPYC), summing to 6.0 min.", "r²SCAN+rVV10 single point with band energies, 2 runs (12 atoms, bands at 1 k-point): 12 s (24 k-points) and 13 s (48 k-points) on 4 vCPUs (AMD EPYC).", "HSE06 single point with band energies (12 atoms, 48 k-points, bands at 1 k-point): 41 s on 16 vCPUs (AMD EPYC).", "HSE06 single point, 3 runs (cell with vacuum): from 46 s (24 atoms, 3 k-points) to 3.4 min (48 atoms, 4 k-points) on 16 vCPUs (AMD EPYC), summing to 5.0 min.", "Together these used 7.8 vCPU-hours.", "These runs were for 3 cuts of its faces together."]}}